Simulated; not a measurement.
{"title": "P in place of As, by its depth in GaAs(110)", "sort": "surface segregation", "process": "epitaxy on GaAs from the vapour, or its doping, pretreatment or contamination", "equation": "P (deep) + As (shallow) → P (shallow) + As (deep)", "surface": "GaAs(110): unreconstructed, and the face of cleavage rather than the usual one of growth. It is clean.", "series": [{"series": "surface segregation, as the face changes (dopant: P; its sublattice: anion sites; crystal: GaAs; cover: none)", "what_changes": "the face", "here": "(110)"}, {"series": "surface segregation, as the dopant changes (its sublattice: anion sites; crystal: GaAs; face: (110); cover: none)", "what_changes": "the dopant", "here": "P"}, {"series": "surface segregation, as the crystal changes (dopant: P; its sublattice: anion sites; face: (110); cover: none)", "what_changes": "the crystal", "here": "GaAs"}, {"series": "surface segregation, as the strain changes (dopant: P; its sublattice: anion sites; crystal: GaAs; face: (110); cover: none)", "what_changes": "the strain", "here": "none"}], "method": {"slab": "The slab has 9 atomic layers, and was built at the bulk's r²SCAN+rVV10 lattice constants. Its lowest layer is held, as is the underside's ending of H. The top's reconstruction and cover were chosen, and weren't tested against others. The dopant was relaxed from the lattice's sites. No other form, such as an interstitial, was searched for. For this record DFT relaxed all but the 24 held atoms of the slab's 120 (Ga₅₄As₅₃PH₁₂), in a periodic cell of 11.98 by 11.30 Å at 90° (1.35 nm²) that is 30 Å high.", "dft": "Plane-wave PAW DFT in our DFT code, with a cutoff of 510 eV (around which the plane waves fade out), a 2×2 mesh of k-points shifted from Γ by 0.5 and 0.5 of a step, Gaussian smearing of 0.02 eV and a dipole correction. Structures were converged on r²SCAN+rVV10's own forces, to 0.03 eV/Å unless a doubt says otherwise, by our optimiser, in which a learned potential only chooses the next point. Each energy is then a single point with a search for lower electronic states, magnetic ones included. The values in HSE06-D3(BJ), rev-vdW-DF2, RPBE and ωB97M-V are such single points on r²SCAN+rVV10's structures, and not those methods' own minima or saddles. RPBE has no dispersion term, so can put a state that dispersion binds, as it does a large adsorbed molecule, far too high.", "search": "Each slab was relaxed by DFT from the built lattice, with no search for rebuilt forms, so a lower form may exist."}, "known_errors": ["This sort of step missed our check against measurements. Against 6 measured segregation enthalpies on Si(001) and Ge(001), r²SCAN+rVV10 was off by 0.29 eV on average (53% of their mean size), and too low in 4. On the same structures the error was 0.30 eV (53%) in HSE06-D3(BJ), 0.26 eV (47%) in rev-vdW-DF2, 0.28 eV (51%) in RPBE. Of 9 differences over 0.3 eV between those cases, r²SCAN+rVV10 had the right sign in 8, and was off by 0.39 eV (72%) on average. The references are all one laboratory's, from growth that may not have reached equilibrium, and no compound was checked.", "On our structures, mostly of non-metals, VASP's single points repeated 133 of r²SCAN+rVV10's barriers to 0.008 eV on average (1% of their mean size), and 159 reaction energies to 0.012 eV (1%). A finer k-mesh moved such values by under 0.01 eV on average (under 1%), and by 0.17 eV at most.", "Segregation energies can depend more on the k-mesh than that average, where the dopant gives a carrier. A dopant can also give its carrier to the surface's own states, and its energy then needn't have levelled off by the deep reference's layer.", "Energies are electronic ones, extrapolated to no smearing, with no zero-point, thermal or entropy terms and no spin–orbit coupling. They hold for this slab and coverage, and the slab's size wasn't varied for this case."], "values": [{"quantity": "segregation energy to the top atomic layer", "definition": "The neutral slab's energy with the P atom there, less that with it in the sixth atomic layer, so it's negative where the shallower site is favoured. There is one P atom to 135 Å² of the face, so neither state is the dilute bulk's.", "eV": {"r²SCAN+rVV10": 0.2, "HSE06-D3(BJ)": 0.17, "rev-vdW-DF2": 0.24, "RPBE": 0.23, "ωB97M-V": 0.18}, "agreement": "The slab's 4 methods with dispersion agree on the sign, and span 0.07 eV, or 35% of r²SCAN+rVV10's value. RPBE, without dispersion, has the same sign as r²SCAN+rVV10."}, {"quantity": "segregation energy to the second atomic layer", "definition": "As for the value before, at this site.", "eV": {"r²SCAN+rVV10": 0.0, "HSE06-D3(BJ)": -0.01, "rev-vdW-DF2": 0.01, "RPBE": 0.01, "ωB97M-V": -0.01}, "agreement": "The slab's 4 methods with dispersion lie on both sides of zero, and span 0.02 eV."}, {"quantity": "segregation energy to the third atomic layer", "definition": "As for the value before, at this site.", "eV": {"r²SCAN+rVV10": 0.03, "HSE06-D3(BJ)": 0.03, "rev-vdW-DF2": 0.03, "RPBE": 0.04, "ωB97M-V": 0.03}, "agreement": "The slab's 4 methods with dispersion agree on the sign, and span 0.00 eV."}, {"quantity": "segregation energy to the fourth atomic layer", "definition": "As for the value before, at this site.", "eV": {"r²SCAN+rVV10": 0.0, "HSE06-D3(BJ)": 0.0, "rev-vdW-DF2": 0.0, "RPBE": 0.0, "ωB97M-V": 0.0}, "agreement": "The slab's 4 methods with dispersion span 0.00 eV."}], "states": {"about": "All of these are r²SCAN+rVV10's, unless a key names another method. An atom's number is its place in the cell, and a bonded neighbour is any atom within about 1.3 times the sum of the covalent radii, which at a saddle can be a mere contact. A slab's gap and edges are those of the whole thin slab at its k-points, surface states and underside included, so they aren't the material's own. Those points omit Γ, so they can overstate even the slab's gap, and serve only to compare states. The dipole is the whole cell's, and is positive where its positive end is on top.", "each": [{"state": "P in the top atomic layer", "formula": "Ga₅₄As₅₃PH₁₂", "forms_relaxed_by_dft": 1, "bonded_neighbours_Å": {"P2": "Ga5 2.33, Ga4 2.33, Ga14 2.37"}, "bader_charges_e": {"P2": -0.81}, "gap_eV": {"r²SCAN+rVV10": 1.55, "HSE06-D3(BJ)": 1.93}, "band_edges_from_the_vacuum_eV": {"r²SCAN+rVV10": {"highest_filled": -5.36, "lowest_empty": -3.81}, "HSE06-D3(BJ)": {"highest_filled": -5.52, "lowest_empty": -3.6}}, "dipole_e_Å": -0.14, "positions_Å": "P2 3.99 1.19 23.35; Ga4 2.03 2.31 22.78; Ga5 5.95 2.31 22.78; Ga14 3.99 -0.05 21.34"}, {"state": "P in the second atomic layer", "formula": "Ga₅₄As₅₃PH₁₂", "forms_relaxed_by_dft": 1, "bonded_neighbours_Å": {"P17": "Ga5 2.34, Ga21 2.38, Ga20 2.38, Ga29 2.39"}, "bader_charges_e": {"P17": -0.9}, "gap_eV": {"r²SCAN+rVV10": 1.57, "HSE06-D3(BJ)": 1.94}, "band_edges_from_the_vacuum_eV": {"r²SCAN+rVV10": {"highest_filled": -5.36, "lowest_empty": -3.79}, "HSE06-D3(BJ)": {"highest_filled": -5.53, "lowest_empty": -3.58}}, "dipole_e_Å": -0.14, "positions_Å": "Ga5 5.99 2.41 22.72; P17 5.99 4.17 21.19; Ga20 4.04 5.54 21.31; Ga21 7.94 5.54 21.31; Ga29 5.99 2.77 19.25"}, {"state": "P in the third atomic layer", "formula": "Ga₅₄As₅₃PH₁₂", "forms_relaxed_by_dft": 1, "bonded_neighbours_Å": {"P26": "Ga38 2.38, Ga29 2.39, Ga28 2.39, Ga14 2.40"}, "bader_charges_e": {"P26": -0.9}, "gap_eV": {"r²SCAN+rVV10": 1.57, "HSE06-D3(BJ)": 1.94}, "band_edges_from_the_vacuum_eV": {"r²SCAN+rVV10": {"highest_filled": -5.36, "lowest_empty": -3.79}, "HSE06-D3(BJ)": {"highest_filled": -5.52, "lowest_empty": -3.58}}, "dipole_e_Å": -0.13, "positions_Å": "Ga14 3.99 -0.02 21.25; P26 3.99 1.32 19.25; Ga28 2.05 2.70 19.22; Ga29 5.94 2.70 19.22; Ga38 3.99 -0.04 17.31"}, {"state": "P in the fourth atomic layer", "formula": "Ga₅₄As₅₃PH₁₂", "forms_relaxed_by_dft": 1, "bonded_neighbours_Å": {"P41": "Ga29 2.37, Ga53 2.37, Ga44 2.38, Ga45 2.38"}, "bader_charges_e": {"P41": -0.9}, "gap_eV": {"r²SCAN+rVV10": 1.58, "HSE06-D3(BJ)": 1.95}, "band_edges_from_the_vacuum_eV": {"r²SCAN+rVV10": {"highest_filled": -5.36, "lowest_empty": -3.79}, "HSE06-D3(BJ)": {"highest_filled": -5.53, "lowest_empty": -3.58}}, "dipole_e_Å": -0.13, "positions_Å": "Ga29 5.99 2.77 19.16; P41 5.99 4.15 17.23; Ga44 4.04 5.53 17.25; Ga45 7.94 5.53 17.25; Ga53 5.99 2.77 15.30"}, {"state": "P in the sixth atomic layer", "formula": "Ga₅₄As₅₃PH₁₂", "forms_relaxed_by_dft": 1, "bonded_neighbours_Å": {"P65": "Ga77 2.37, Ga53 2.37, Ga69 2.38, Ga68 2.38"}, "bader_charges_e": {"P65": -0.9}, "gap_eV": {"r²SCAN+rVV10": 1.58, "HSE06-D3(BJ)": 1.95}, "band_edges_from_the_vacuum_eV": {"r²SCAN+rVV10": {"highest_filled": -5.36, "lowest_empty": -3.79}, "HSE06-D3(BJ)": {"highest_filled": -5.52, "lowest_empty": -3.58}}, "dipole_e_Å": -0.13, "positions_Å": "Ga53 5.99 2.77 15.19; P65 5.99 4.15 13.25; Ga68 4.04 5.52 13.24; Ga69 7.94 5.52 13.24; Ga77 5.99 2.77 11.32"}]}, "run_times": ["r²SCAN+rVV10 relaxation in our DFT code, with the learned potential PET-MAD choosing the steps, 5 runs (120 atoms): 178 to 620 s each on 16 vCPUs (AMD EPYC, Intel Xeon).", "r²SCAN+rVV10 single point in our DFT code, with a search for lower electronic states, 5 runs (120 atoms): 312 to 777 s each on 16 vCPUs (AMD EPYC, Intel Xeon).", "rev-vdW-DF2 single point in our DFT code, with a search for lower electronic states, 5 runs (120 atoms): 235 to 323 s each on 16 vCPUs (AMD EPYC, Intel Xeon).", "RPBE single point in our DFT code, with a search for lower electronic states, 5 runs (120 atoms): 137 to 298 s each on 16 vCPUs (AMD EPYC).", "HSE06-D3(BJ) single point in our DFT code, with a search for lower electronic states, 5 runs (120 atoms): 1,076 to 2,079 s each on 32 vCPUs (AMD EPYC, Intel Xeon).", "ωB97M-V single point in our DFT code, with a search for lower electronic states, 5 runs (120 atoms): 2,968 to 7,333 s each on 32 vCPUs (AMD EPYC, Intel Xeon)."]}